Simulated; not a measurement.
{"formula": "K3Nb(O2)4", "space_group": "I-42m", "property": "orbital make-up of the electronic states", "method": {"name": "r²SCAN, with Löwdin's projections of the states", "program": "our DFT code", "known_error": "In our tests on 61 crystals, our DFT code and VASP agreed within 0.05 eV on a centre and 1 point on a share nine times in ten, but another choice of orbitals often changes a share by 10 to 60% of itself, and typically moves a centre by 0.1 eV, or by 0.3 for an early metal's d and 0.7 for a metal's p."}, "notes": ["Our DFT code projects the states on free atoms' orbitals, made orthogonal by Löwdin's method, and our own script averages over energy, so counts and shares are approximate.", "A shell's centre is the mean energy of the middle 80% of its filled states, over all its element's atoms, and its marks are the means around their 10% and 90% points. Its count includes its share of the bonds, so a formally empty shell has one too.", "What a shell has below the lowest energy that is counted, as in the 2s bands of N, O and F, is left out, so its count can be short.", "Energies are from the valence-band top, and states are counted down to −12 eV, or −17 for K 3p. A shell may have gaps between its marks, so its centre is a mean and needn't be a level. Weight in a distant band can pull a mark far out, and the centre too.", "The shares of the highest filled and the lowest empty state are means over any states that are degenerate with them. Those within 0.3 eV can differ, since a flatter band nearby can outweigh that state.", "The rest of the states lies in shells that aren't named, such as most elements' outer s, or in no orbital, as between the atoms. Most metals' empty p shells aren't projected on, so their neighbours' counts and shares take in part of that weight.", "The remaining notes are on the crystal's structure and ground state.", "In a wide-gap oxide of Ti, V, Nb, Ta, Mo or W, the gap in r²SCAN is typically 0 to 15% below the measured edge of absorption, by our tests."], "structure": {"cell": {"a": 6.814, "c": 7.749}, "sites": [["K", "2a", 0, 0, 0], ["K", "4d", 0, 0.5, 0.25], ["Nb", "2b", 0, 0, 0.5], ["O", "8i", 0.1402, 0.1402, 0.309], ["O", "8i", 0.2127, 0.2127, 0.478]], "relaxed_in": "r²SCAN", "starting_structure": "a calculated one from the Materials Project"}, "values": {"filled_shells": {"K 3p": {"electrons_per_atom": 6.0, "centre_eV": -12.15, "lower_mark_eV": -12.4, "upper_mark_eV": -12.0}, "Nb 4d": {"electrons_per_atom": 2.4, "centre_eV": -3.77, "lower_mark_eV": -5.6, "upper_mark_eV": -1.5}, "O 2p": {"electrons_per_atom": 4.4, "centre_eV": -3.33, "lower_mark_eV": -5.7, "upper_mark_eV": -0.3}}, "shares_within_0.3_eV_of_the_valence_band_top_percent": {"O 2p": 98, "the rest": 2}, "shares_within_0.3_eV_of_the_conduction_band_bottom_percent": {"Nb 4d": 73, "O 2p": 20, "the rest": 7}, "shares_of_the_highest_filled_state_percent": {"O 2p": 98, "Nb 4d": 1, "the rest": 1}, "shares_of_the_lowest_empty_state_percent": {"Nb 4d": 70, "O 2p": 15, "the rest": 15}}, "ground_state": {"method": "r²SCAN", "program": "our DFT code", "energy_above_hull_meV_per_atom": 95, "magnetic_order": "none"}, "notes_on_the_results": {"notes": ["The highest energy at which K 3p holds most of the states is −11.93 eV, and the next band begins 5.75 eV above that."]}, "run_times": {"this_property": ["Our DFT code, r²SCAN single point with density of states (12 atoms, 5×5×5 k-mesh, 12×12×12 k-mesh for the density of states): 20 s on 16 vCPUs (AMD EPYC)."]}}